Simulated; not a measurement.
{"formula": "Ag2MnAlTe4", "space_group": "I-4", "property": "lattice thermal conductivity", "of": {"temperature_K": 300}, "method": {"name": "the phonons' Boltzmann equation with three-phonon, four-phonon and isotope scattering but none by electrons or spins, and wave-like tunnelling between branches, on forces from r²SCAN+rVV10", "program": "The DFT code, phono3py 4.13 and FourPhonon 1.3, with our own scripts for the force constants", "known_error": "In our test on six metals, against the lattice's part in published calculations that have the electrons' scattering, three came within 15% and three were about 2 to 4 times too high, and four carbides and nitrides that we checked for their high values were 4 to 9 times too high."}, "notes": ["The crystal is taken as perfectly ordered, and any mixing of its elements on one kind of site, as in a solid solution, would usually lower the conductivity, and greatly if their masses differ widely.", "The conductivity is a mean over directions, for the perfect lattice as it is at 0 K, whether or not that survives to this temperature.", "The force constants were fitted to the forces in 178 randomly displaced supercells, without the long-range forces of Born charges, which need a gap.", "The forces are those of the ferromagnetic state that was calculated, at 0 K. Heat that the spins carry is left out, and so is their scattering of phonons. That scattering would lower the lattice's part, above all where the spins are disordered.", "The strongest bonds set the cubic forces' share, which says little of a loosely held atom.", "The carriers' medians are weighted by the heat that each mode carries, and that of the free path needn't be the product of the other two. These medians follow whichever modes still carry the heat, so more scattering can raise them.", "Branches are counted from the lowest at each wavevector.", "The phonons' mesh has 1,210 wavevectors, and a listed mode's share of the heat is that of all its equivalent wavevectors together. The modes nearest Γ also stand for the longer waves that the mesh misses, so their shares, and those of the lowest frequencies, depend on the mesh. The four-phonon rates are sampled at random, so the lifetime and share of a mode that is scattered mostly that way can be far off.", "Tunnelling between branches is in the conductivity, and is left out of the shares of the heat and of the medians.", "An element's sites are numbered in the order in which the structure lists them.", "The heat capacity and the diffusivity too are the vibrations' alone.", "The supercells' electrons are smeared by 0.2 eV, which weakens any anomaly that comes from the Fermi surface.", "Wavevectors q are in the reciprocal axes of the conventional cell.", "The values leave out spin–orbit coupling.", "The remaining notes are on the crystal's structure and ground state.", "r²SCAN+rVV10 can give a metal moments that are too large, or that the real one lacks, and can choose the wrong order."], "caution": "Some of these results are doubtful; see the notes after them.", "values": {"conductivity_W_per_m_K": 1.7, "conductivity_by_axis_W_per_m_K": {"a": 1.6, "b": 1.6, "c": 1.8}, "isotopically_pure_conductivity_W_per_m_K": 1.7, "conductivity_in_100_nm_grains_W_per_m_K": 1.0, "conductivity_by_axis_within_one_100_nm_grain_W_per_m_K": {"a": 1.0, "b": 1.0, "c": 1.0}, "frequency_below_which_heat_is_carried_in_100_nm_grains_cm-1": {"50%": 26, "90%": 80}, "percent_of_heat_by_the_lowest_three_branches_in_100_nm_grains": 60, "lattice_thermal_diffusivity_mm2_per_s": 1.3, "isochoric_heat_capacity_MJ_per_m3_K": 1.31, "heat_carriers": {"median_free_path_nm": 65, "median_speed_km_per_s": 1.4, "median_lifetime_ps": 37, "percent_of_heat_capacity_that_carries_half_the_heat": 0.64}, "frequency_below_which_heat_is_carried_cm-1": {"50%": 20, "90%": 65}, "percent_of_heat_by_frequency_cm-1": {"0 to 10": 13, "10 to 20": 37, "20 to 30": 22, "30 to 40": 7, "40 to 50": 6, "50 to 60": 3, "60 to 70": 1, "70 to 80": 3, "80 to 90": 2, "over 90": 4}, "percent_of_heat_by_branch": {"1": 29, "2": 28, "3": 19, "4": 1, "5": 7, "6": 3, "7 to 24": 14}, "modes_that_carry_the_most_heat": [{"branch": 3, "at": "q = (1/11, 0, 0)", "equivalent_wavevectors": 4, "frequency_cm-1": 15, "speed_km_per_s": 3.1, "lifetime_ps": 89, "percent_of_heat": 5.3}, {"branch": 3, "at": "q = (0, 0, 1/5)", "equivalent_wavevectors": 2, "frequency_cm-1": 17, "speed_km_per_s": 3.1, "lifetime_ps": 140, "percent_of_heat": 4.8}, {"branch": 2, "at": "q = (1/11, 0, 0)", "equivalent_wavevectors": 4, "frequency_cm-1": 8, "speed_km_per_s": 1.6, "lifetime_ps": 280, "percent_of_heat": 4.2}, {"branch": 3, "at": "q = (1/11, 0, 1/5)", "equivalent_wavevectors": 8, "frequency_cm-1": 24, "speed_km_per_s": 3.1, "lifetime_ps": 33, "percent_of_heat": 3.6}, {"branch": 2, "at": "q = (1/11, 0, 1/5)", "equivalent_wavevectors": 8, "frequency_cm-1": 11, "speed_km_per_s": 1.5, "lifetime_ps": 120, "percent_of_heat": 3.0}, {"branch": 1, "at": "q = (1/11, 0, 1/5)", "equivalent_wavevectors": 8, "frequency_cm-1": 8, "speed_km_per_s": 1.1, "lifetime_ps": 210, "percent_of_heat": 2.7}, {"branch": 1, "at": "q = (1/11, 0, 0)", "equivalent_wavevectors": 4, "frequency_cm-1": 7, "speed_km_per_s": 1.5, "lifetime_ps": 180, "percent_of_heat": 2.5}, {"branch": 3, "at": "q = (1/11, 1/11, 0)", "equivalent_wavevectors": 4, "frequency_cm-1": 23, "speed_km_per_s": 3.2, "lifetime_ps": 40, "percent_of_heat": 2.2}], "heat_capacity_weighted_anharmonic_linewidth_percent_of_frequency": 2.8, "that_linewidth_without_four_phonon_scattering_percent": 1.5, "cubic_forces_at_classical_thermal_displacements_percent_of_harmonic": 25, "four_phonon_percent_of_heat_carrying_phonons_scattering": 28, "tunnelling_percent_of_conductivity": 4}, "structure": {"cell": {"a": 6.258, "c": 12.381}, "sites": [["Ag", "2a", 0, 0, 0], ["Ag", "2c", 0, 0.5, 0.25], ["Mn", "2b", 0, 0, 0.5], ["Al", "2d", 0, 0.5, 0.75], ["Te", "8g", 0.2346, 0.2539, 0.6265]], "relaxed_in": "r²SCAN+rVV10", "starting_structure": "a calculated one from the Alexandria database"}, "ground_state": {"method": "r²SCAN+rVV10", "program": "dft", "energy_above_hull_meV_per_atom": 51, "magnetic_order": "ferromagnetic"}, "notes_on_the_results": {"notes": ["Its phonons live so long that scattering by electrons, which is left out, may well dominate. So the conductivity may be several times too high, and fall too fast with temperature.", "In r²SCAN+rVV10 the crystal has no gap, or one of under 0.1 eV. Heat that electrons carry, which is most of a good metal's, is left out, and so is their scattering of phonons. In our test, InAs, InSb and black phosphorus, whose calculated gaps are under 0.1 eV, came within 13% of their measured conductivities. Cu, TiC and θ-TaN came within 15% of the lattice's part in published calculations that have that scattering, but W was 4 times as high. Al was about 2 to 3.5 times as high as published even without it. TiN, HfN, TaC and NbC, which were checked for their high values, were 4 to 9 times as high as published lattice parts.", "The conductivity would be 46% higher without four-phonon scattering, and 1% lower in the relaxation-time approximation.", "Our own correction for the longest sound waves, which phono3py's mesh samples poorly, gives 14% of the conductivity.", "The grains' walls are taken to scatter every phonon. The conductivity in grains includes 0.07 W/(m K) of tunnelling, which was calculated again with the walls' scattering added to the modes' widths. The values by axis within one grain include tunnelling.", "Tunnelling isn't calculated again for the mean values without four-phonon scattering and with one isotope of each element, but is held at 0.07 W/(m K).", "By the fitted force constants, the lowest optical mode at Γ is 33 cm⁻¹, moving the atoms mostly perpendicular to c, with 50% of its kinetic energy on Ag (28% on Ag2 and 22% on Ag1) and 46% on Te; and the lowest mode of the waves that double the cell, at q = (1/2, 0, 1/2), is 27 cm⁻¹, with 58% of its kinetic energy on Te and 33% on Ag (26% on Ag1). Under 40 cm⁻¹ the fit can be off by tens of cm⁻¹, and can hide a weak instability. A mode can be low because its atoms are heavy, so these shares needn't show which atom is held most loosely.", "A separate calculation of its harmonic spectrum, by frozen waves, found no imaginary mode at its own wavevectors.", "The remaining notes are on the crystal's structure and ground state.", "The Mn ions lie on a symmetry axis and, by a rough count from the net moment, may have their d level partly filled. Uniform strains that split it led to no clearly lower state, but no run started from a Jahn–Teller distortion that alternates from ion to ion. So r²SCAN+rVV10 could have missed a gap that needs such a distortion, or an order of the orbitals or charges."]}, "run_times": {"this_property": ["Drawing of randomly displaced supercells: 2 s on 4 vCPUs (AMD EPYC).", "r²SCAN+rVV10 single point, 182 runs (spin-polarised): from 26 s (32 atoms, 16 k-points) to 1.8 min (40 atoms, 60 k-points) on 16 vCPUs (AMD EPYC), summing to 2.5 h.", "phono3py and FourPhonon, phonon Boltzmann transport with three-phonon scattering and randomly sampled four-phonon processes, after a fit of force constants to given forces (8 atoms, 1,210 three-phonon q-points): 6.0 min on 16 vCPUs (AMD EPYC).", "Together these used 42 vCPU-hours."]}}